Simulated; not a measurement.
{"formula": "SrAg2SnSe4", "space_group": "I222", "property": "Seebeck coefficient against doping and temperature", "of": {"carriers": "holes"}, "method": {"name": "Boltzmann equation at a constant relaxation time, on HSE06's bands with spin–orbit coupling, as our own script fitted them to its levels and r²SCAN's", "program": "The DFT code and BoltzTraP2 26.3.1", "known_error": "In our tests on 16 doped crystals with gaps under 1 eV in r²SCAN, it missed 66 measured coefficients by 20 μV/K in the median, and nine in ten by under 70."}, "notes": ["BoltzTraP2 interpolated the bands from 157 k-points that symmetry leaves distinct, and misses further points near the edges by about 1 meV.", "The undoped values hang on the gap, and the coefficient above all on the assumption that electrons and holes have the same relaxation time. At 300 and 600 K they hold only for a perfect crystal, since a real one's defects can outnumber so few carriers. At 300 K the coefficient can be tens of μV/K off, since the sums count no state over 18 kT from the Fermi level.", "Each mass is that of one parabolic band with as many holes and the same conductivity or Seebeck coefficient. Those are of the holes alone, and count the undoped crystal's own among them.", "The values without an axis are for grains of all orientations side by side.", "While one sign of carrier conducts, the coefficient depends on how the relaxation time changes with energy, and not on its length. The second set of values has scattering in proportion to the density of states, which in doped crystals missed measurements by more, nearly always falling short, and sometimes had the wrong sign.", "The highest power factor is sought among the dopings of 10¹⁷ to 10²¹ per cm³ that give the coefficient the carriers' own sign, and leave the Fermi level within 0.5 eV of the gap.", "Doping only moves the Fermi level in the static crystal's bands, which is crude at 10²¹ per cm³. Phonon drag and polarons are left out, and whether the crystal can be so doped or so heated isn't calculated.", "The remaining notes are on the crystal's structure and ground state.", "r²SCAN+rVV10 puts Cu's and Ag's filled d levels too high, so such a compound's gap is typically 0.6 to 1.1 eV too narrow, and can close."], "caution": "Some of these results are doubtful; see the notes after them.", "values": {"net_doping_per_cm3": [1e+18, 1e+19, 1e+20, 1e+21], "seebeck_coefficient_microvolt_per_K": {"300 K": [365, 179, 53, null], "600 K": [455, 263, 101, null], "900 K": [324, 313, 140, null]}, "seebeck_coefficient_with_scattering_by_density_of_states_microvolt_per_K": {"300 K": [314, 135, 29, null], "600 K": [401, 212, 61, null], "900 K": [220, 257, 91, null]}, "seebeck_coefficient_by_axis_microvolt_per_K": {"a": {"300 K": [364, 178, 53, null], "600 K": [454, 262, 100, null], "900 K": [281, 312, 140, null]}, "b": {"300 K": [365, 179, 53, null], "600 K": [456, 263, 100, null], "900 K": [394, 314, 139, null]}, "c": {"300 K": [364, 178, 54, null], "600 K": [454, 264, 103, null], "900 K": [242, 314, 143, null]}}, "conductivity_over_relaxation_time_1e18_per_ohm_m_s": {"300 K": [0.085, 0.84, 7.5, null], "600 K": [0.081, 0.8, 7.3, null], "900 K": [0.11, 0.76, 7.1, null]}, "conductivity_over_relaxation_time_by_axis_1e18_per_ohm_m_s": {"a": {"300 K": [0.1, 1.0, 9.1, null], "600 K": [0.098, 0.96, 8.8, null], "900 K": [0.14, 0.92, 8.5, null]}, "b": {"300 K": [0.12, 1.2, 11, null], "600 K": [0.11, 1.1, 10, null], "900 K": [0.14, 1.1, 9.9, null]}, "c": {"300 K": [0.034, 0.33, 3.0, null], "600 K": [0.032, 0.31, 2.9, null], "900 K": [0.046, 0.3, 2.8, null]}}, "undoped_seebeck_coefficient_microvolt_per_K": {"300 K": -148, "600 K": -65, "900 K": -23}, "undoped_seebeck_coefficient_with_scattering_by_density_of_states_microvolt_per_K": {"300 K": -421, "600 K": -212, "900 K": -119}, "undoped_seebeck_coefficient_by_axis_microvolt_per_K": {"a": {"300 K": -280, "600 K": -155, "900 K": -99}, "b": {"300 K": 152, "600 K": 131, "900 K": 142}, "c": {"300 K": -420, "600 K": -229, "900 K": -156}}, "undoped_conductivity_over_relaxation_time_1e18_per_ohm_m_s": {"300 K": 4.9e-06, "600 K": 0.0058, "900 K": 0.077}, "undoped_conductivity_over_relaxation_time_by_axis_1e18_per_ohm_m_s": {"a": {"300 K": 6.7e-06, "600 K": 0.008, "900 K": 0.11}, "b": {"300 K": 5.3e-06, "600 K": 0.0062, "900 K": 0.083}, "c": {"300 K": 2.6e-06, "600 K": 0.003, "900 K": 0.041}}, "undoped_carriers_of_each_sign_per_cm3": {"300 K": 25000000000000.0, "600 K": 3.1e+16, "900 K": 4.7e+17}, "fermi_level_below_the_valence_band_top_eV": {"300 K": [-0.04, 0.03, 0.2, null], "600 K": [-0.14, -0.02, 0.18, null], "900 K": [-0.25, -0.08, 0.16, null]}, "conductivity_mass_in_electron_masses": {"300 K": [0.33, 0.34, 0.37, null], "600 K": [0.35, 0.35, 0.38, null], "900 K": [0.37, 0.37, 0.4, null]}, "seebeck_mass_in_electron_masses": {"300 K": [0.37, 0.37, 0.39, null], "600 K": [0.38, 0.38, 0.39, null], "900 K": [0.38, 0.39, 0.4, null]}, "highest_power_factor_over_relaxation_time_1e10_W_per_m_K2_s": {"300 K": 2.8, "600 K": 7.8, "900 K": 14}, "doping_at_that_power_factor_per_cm3": {"300 K": 2e+19, "600 K": 6e+19, "900 K": 1e+20}, "seebeck_coefficient_at_that_power_factor_microvolt_per_K": {"300 K": 129, "600 K": 135, "900 K": 138}, "gap_of_these_bands_eV": 0.62}, "structure": {"cell": {"a": 7.175, "b": 7.374, "c": 8.004}, "sites": [["Ag", "4i", 0, 0, 0.316], ["Sr", "2b", 0.5, 0, 0], ["Sn", "2d", 0, 0.5, 0], ["Se", "8k", 0.2046, 0.2999, 0.1806]], "relaxed_in": "r²SCAN+rVV10", "starting_structure": "a calculated one, made by putting other elements into a structure from the Materials Project or the Crystallography Open Database and relaxing it with the learned potential PET-OMat"}, "ground_state": {"method": "r²SCAN+rVV10", "program": "dft", "energy_above_hull_meV_per_atom": 10, "magnetic_order": "none"}, "notes_on_the_results": {"notes": ["The bands are r²SCAN's, corrected by a fit to HSE06's own levels at 37 k-points. Near the edges the fit misses a point that is left out of it by about 2 meV, on average.", "The bands have a gap of 0.62 eV, against a gap of 0.20 eV in r²SCAN with spin–orbit coupling. HSE06 was made self-consistent on a thin k-mesh, which can widen a narrow gap by about 0.05 eV.", "Within 0.3 eV of their top, the valence bands have maxima at the zone-boundary point k = (0, 0, 1) (one valley). Here k is in the reciprocal axes of the conventional cell. Valleys with a barrier of under 15 meV between them count as one.", "The undoped crystal's own electrons and holes change the coefficient by 10 μV/K or more up to 10¹⁸ per cm³ at 900 K, and the second set's often at heavier doping and lower temperature too. Those values hang on the gap, and on giving electrons and holes the same relaxation time.", "A null Seebeck coefficient at one doping is where the Fermi level would lie over 0.5 eV beyond the gap, which wasn't calculated."]}, "run_times": {"this_property": ["r²SCAN single point, 2 runs (8 atoms): 11 s (45 k-points) and 24 s (192 k-points) on 4 vCPUs (AMD EPYC).", "r²SCAN single point with band energies, 2 runs (8 atoms, 108 k-points): 13 s (bands at 8 k-points) and 43 s (bands at 95 k-points) on 4 vCPUs (AMD EPYC).", "r²SCAN+SOC single point with band energies, 6 runs (8 atoms, 96 k-points): from 13 s (bands at 6 k-points) to 32 s (bands at 56 k-points) on 16 vCPUs, summing to 2.0 min.", "Gaussian-process model of a hybrid's correction to the bands, 3 runs: 1 s each on 4 vCPUs (AMD EPYC), summing to 3 s.", "HSE06+SOC single point with band energies, 2 runs (8 atoms, 16 k-points, light settings): 2.3 min (bands at 13 k-points) and 2.6 min (bands at 18 k-points) on 16 vCPUs (AMD EPYC).", "BoltzTraP2, band interpolation and Boltzmann transport (8 atoms, 4 bands, 157 irreducible k-points): 8 s on 4 vCPUs (AMD EPYC).", "BoltzTraP2, band interpolation and search for valleys (8 atoms, 4 bands, 157 irreducible k-points): 8 s on 4 vCPUs (AMD EPYC).", "Together these used 1.9 vCPU-hours."]}}